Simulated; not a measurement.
{"material": "TiCu₂Al on InP(110)", "family": "metallic compounds on III–V and II–VI semiconductors", "design": {"semiconductor": "InP", "face": "(110)", "contact": "TiCu2Al"}, "name": "TiCu₂Al on InP(110)", "semiconductor": "InP", "semiconductor_face": "(110)", "contact": "TiCu2Al", "contact_structure": "relaxed from COD 1541231", "contact_space_group": "Fm-3m", "spin": "none, so any magnetic order is left out", "terminating_element": null, "segregated_element": null, "method": "Periodic cells of alternating semiconductor and contact, each with two interfaces and its own orientation of the contact, which takes the strain. The learned potential PET-MAD chose each cell's endings and arrangement. Our DFT code then relaxed all but the semiconductor's middle in r²SCAN (PAW, 480 eV). A barrier joins r²SCAN's Fermi level to the bulk's HSE06 band edges through the electrostatic potential in that middle, with spin–orbit coupling in the valence edge. It and the interface energy are means of the cell's two interfaces. The interface energy is against the bulk semiconductor and the strained contact, whose strain energy is the learned potential's, at the chemical potentials given, which are in the middle of any range that is left free, and against the pure element for any added atoms. That with no reservoir has each cell at the potentials that favour it least, of those that the two crystals allow. A relaxation has settled once its forces are under 0.12 eV/Å and the next step promises under 0.03 eV, or once they are under 0.35 eV/Å and two steps have gained under 0.03 eV.", "check_against_measurements": {"summary": "This method failed its comparison with measurements on such contacts. Against 47 published barriers of cleanly laid contacts on III–V crystals, nearly all pure metals and two on an antimony-covered face, it was 0.30 eV off (root mean square), and 0.19 eV too low on average. The difference between two contacts on one crystal was 0.22 eV off, which is worse than the 0.17 eV of predicting none, though the difference between two semiconductors under one metal did beat that. These compounds, the ordered alloys and interface energies are unchecked. So these values are this method's, and aren't known to be a real contact's.", "properties": {}}, "notes": ["every interface is clean and at 0 K; the search lets the outer 3 to 4 Å of each crystal mix, which for a reactive metal can take up most or all of the contact, as that may be only 11 Å thick", "the search is short and can miss the lowest arrangement, and the barriers have no image lowering or band bending", "the k-mesh is shifted to leave out the zone's centre, so states at a band's very edge aren't sampled; a negative barrier means that the Fermi level lies in the band, and its size is rough", "VASP supplied the band edges' small steps from the k-mesh to the true extrema, and the spin–orbit shift"], "caution": "Some of these results are doubtful; see the notes after them.", "electron_barrier_eV": 0.13, "hole_barrier_eV": 1.21, "hse06_band_gap_eV": 1.34, "interface_energy_J_per_m2": 0.75, "interface_energy_with_no_reservoir_J_per_m2": 1.01, "values_are": "means over the cells", "cells_without_a_result": 0, "barrier_standard_error_eV": 0.12, "barrier_standard_error_is": "from the difference between a cell's two interfaces", "chemical_potentials_against_the_elements_eV": {"In": -0.38, "P": -0.38, "Ti": -0.46, "Cu": -0.23, "Al": -0.46}, "cells": [{"contact_face": "(110)", "contact_strains_percent": [-1.3, -1.3], "area_angstrom2": 49.3, "formula": "Al14Cu30In26P28Ti14", "electron_barrier_eV": 0.14, "hole_barrier_eV": 1.2, "interface_energy_J_per_m2": 0.61, "k_mesh": [4, 4, 1], "largest_force_eV_per_angstrom": 0.049, "relaxation_settled": true, "thickest_mixed_layer_angstrom": 0.3, "contact_atoms": 58, "contact_atoms_over_3.6_angstrom_from_the_semiconductors": 42, "structure_from_the_learned_potential": {"lattice_angstrom": [[4.174, 5.904, 0.0], [-4.174, 5.904, 0.0], [2.053, 2.939, 43.745]], "species": ["Cu", "Cu", "Cu", "Al", "Al", "Cu", "Ti", "Ti", "Al", "Al", "Cu", "Cu", "Ti", "Ti", "Cu", "Cu", "P", "P", "Cu", "In", "P", "In", "In", "P", "In", "P", "P", "In", "P", "In", "In", "P", "In", "In", "P", "P", "In", "In", "P", "P", "In", "In", "P", "P", "In", "In", "P", "P", "In", "In", "P", "P", "In", "In", "P", "P", "P", "In", "In", "P", "In", "P", "P", "In", "P", "In", "In", "P", "In", "Cu", "P", "P", "Cu", "Cu", "Ti", "Ti", "Cu", "Cu", "Al", "Al", "Ti", "Cu", "Al", "Al", "Ti", "Cu", "Cu", "Cu", "Ti", "Ti", "Cu", "Cu", "Cu", "Cu", "Al", "Al", "Ti", "Ti", "Cu", "Cu", "Cu", "Cu", "Al", "Al", "Ti", "Ti", "Cu", "Cu", "Cu", "Cu", "Al", "Al"], "cartesian_positions_angstrom": [[-2.078, 3.139, -17.699], [2.099, 3.148, -17.698], [-2.079, 5.974, -17.681], [0.007, 4.562, -17.588], [0.014, 10.464, -17.581], [2.1, 5.96, -17.603], [0.028, 7.552, -17.562], [-0.007, 1.655, -17.553], [-2.078, 7.464, -15.707], [2.1, 7.486, -15.582], [0.006, 0.215, -15.47], [0.018, 6.129, -15.475], [-2.067, 4.496, -15.465], [2.089, 4.479, -15.421], [0.016, 8.691, -15.175], [0.006, 2.771, -15.141], [0.161, 10.533, -13.749], [-0.127, 4.637, -13.757], [2.088, 8.882, -13.429], [-2.059, 8.693, -13.244], [2.098, 7.496, -11.65], [4.096, 5.928, -11.478], [0.103, 5.918, -11.48], [-2.071, 7.282, -11.246], [2.094, 8.825, -9.465], [0.013, 10.33, -9.413], [0.006, 4.423, -9.412], [2.097, 2.991, -9.262], [2.092, 7.395, -7.336], [-0.008, 11.805, -7.304], [0.017, 5.9, -7.306], [-2.081, 7.351, -7.263], [-2.087, 8.855, -5.218], [-2.087, 2.952, -5.218], [0.0, 10.331, -5.218], [0.0, 4.428, -5.218], [-4.174, 5.904, -3.131], [0.0, 5.904, -3.131], [-2.087, 7.38, -3.131], [2.087, 7.38, -3.131], [-2.087, 8.855, -1.044], [-2.087, 2.952, -1.044], [0.0, 10.331, -1.044], [0.0, 4.428, -1.044], [-4.174, 5.904, 1.044], [0.0, 5.904, 1.044], [-2.087, 7.38, 1.044], [2.087, 7.38, 1.044], [-2.087, 8.855, 3.131], [-2.087, 2.952, 3.131], [0.0, 10.331, 3.131], [0.0, 4.428, 3.131], [-4.174, 5.904, 5.218], [0.0, 5.904, 5.218], [-2.087, 7.38, 5.218], [2.087, 7.38, 5.218], [-0.005, 10.299, 7.262], [2.066, 2.948, 7.306], [2.093, 8.85, 7.307], [-0.006, 4.442, 7.336], [-0.009, 0.032, 9.262], [-2.096, 7.376, 9.414], [2.074, 7.368, 9.411], [-0.015, 5.868, 9.466], [-0.012, 10.223, 11.244], [1.978, 2.97, 11.482], [-2.013, 2.958, 11.479], [-0.021, 4.538, 11.651], [0.009, 11.637, 13.242], [-0.046, 5.926, 13.431], [-1.969, 7.564, 13.748], [1.926, 7.581, 13.756], [2.049, 5.706, 15.126], [-2.113, 5.747, 15.217], [-0.055, 1.52, 15.421], [-0.01, 7.441, 15.464], [2.049, 3.15, 15.468], [-2.114, 3.177, 15.47], [-0.03, 4.523, 15.583], [-0.036, 10.405, 15.704], [2.038, 4.599, 17.551], [-0.023, 2.999, 17.608], [-2.115, 7.496, 17.583], [2.052, 7.502, 17.595], [-2.102, 4.579, 17.571], [-0.039, 8.917, 17.683], [-0.035, 6.076, 17.698], [-0.027, 0.181, 17.696], [-0.03, 1.623, 19.777], [-0.031, 7.512, 19.793], [2.06, 6.017, 19.718], [-2.12, 6.021, 19.713], [-2.127, 3.106, 19.721], [2.064, 3.112, 19.7], [-0.031, 4.548, 19.732], [-0.031, 10.467, 19.745], [2.058, 4.56, 21.872], [-2.117, 4.571, 21.874], [-0.033, 3.106, 21.873], [-0.024, 9.013, 21.872], [-0.027, 6.009, 21.873], [-0.033, 0.127, 21.873], [2.056, 7.514, 21.877], [-2.116, 7.518, 21.874], [-0.027, 1.624, 23.965], [-0.029, 7.513, 23.949], [2.063, 6.016, 24.035], [-2.118, 6.02, 24.038], [-2.124, 3.11, 24.037], [2.067, 3.112, 24.047], [-0.028, 4.547, 24.015], [-0.028, 10.466, 24.002]]}, "structure_relaxed_in_r2scan": {"lattice_angstrom": [[4.174, 5.904, 0.0], [-4.174, 5.904, 0.0], [2.049, 2.93, 43.814]], "species": ["Cu", "Cu", "Cu", "Al", "Al", "Cu", "Ti", "Ti", "Al", "Al", "Cu", "Cu", "Ti", "Ti", "Cu", "Cu", "P", "P", "Cu", "In", "P", "In", "In", "P", "In", "P", "P", "In", "P", "In", "In", "P", "In", "In", "P", "P", "In", "In", "P", "P", "In", "In", "P", "P", "In", "In", "P", "P", "In", "In", "P", "P", "In", "In", "P", "P", "P", "In", "In", "P", "In", "P", "P", "In", "P", "In", "In", "P", "In", "Cu", "P", "P", "Cu", "Cu", "Ti", "Ti", "Cu", "Cu", "Al", "Al", "Ti", "Cu", "Al", "Al", "Ti", "Cu", "Cu", "Cu", "Ti", "Ti", "Cu", "Cu", "Cu", "Cu", "Al", "Al", "Ti", "Ti", "Cu", "Cu", "Cu", "Cu", "Al", "Al", "Ti", "Ti", "Cu", "Cu", "Cu", "Cu", "Al", "Al"], "cartesian_positions_angstrom": [[-2.08, 3.153, -17.713], [2.096, 3.169, -17.719], [-2.082, 5.983, -17.696], [0.007, 4.576, -17.6], [0.009, 10.477, -17.595], [2.098, 5.982, -17.636], [0.02, 7.567, -17.596], [-0.004, 1.67, -17.591], [-2.08, 7.475, -15.711], [2.096, 7.475, -15.575], [0.004, 0.222, -15.478], [0.012, 6.135, -15.479], [-2.072, 4.5, -15.473], [2.088, 4.472, -15.411], [0.026, 8.695, -15.152], [-0.008, 2.776, -15.118], [0.155, 10.556, -13.769], [-0.131, 4.657, -13.773], [2.085, 8.899, -13.423], [-2.065, 8.739, -13.23], [2.093, 7.489, -11.656], [4.096, 5.915, -11.492], [0.096, 5.906, -11.49], [-2.076, 7.277, -11.262], [2.092, 8.807, -9.472], [0.01, 10.324, -9.409], [0.002, 4.416, -9.406], [2.094, 2.978, -9.278], [2.09, 7.391, -7.328], [-0.008, 11.796, -7.315], [0.015, 5.892, -7.315], [-2.084, 7.353, -7.262], [-2.087, 8.855, -5.218], [-2.087, 2.952, -5.218], [0.0, 10.331, -5.218], [0.0, 4.428, -5.218], [-4.174, 5.904, -3.131], [0.0, 5.904, -3.131], [-2.087, 7.38, -3.131], [2.087, 7.38, -3.131], [-2.087, 8.855, -1.044], [-2.087, 2.952, -1.044], [0.0, 10.331, -1.044], [0.0, 4.428, -1.044], [-4.174, 5.904, 1.044], [0.0, 5.904, 1.044], [-2.087, 7.38, 1.044], [2.087, 7.38, 1.044], [-2.087, 8.855, 3.131], [-2.087, 2.952, 3.131], [0.0, 10.331, 3.131], [0.0, 4.428, 3.131], [-4.174, 5.904, 5.218], [0.0, 5.904, 5.218], [-2.087, 7.38, 5.218], [2.087, 7.38, 5.218], [-0.006, 10.301, 7.258], [2.069, 2.94, 7.312], [2.092, 8.842, 7.312], [-0.008, 4.436, 7.324], [-0.009, 0.022, 9.272], [-2.096, 7.368, 9.402], [2.072, 7.36, 9.397], [-0.015, 5.851, 9.466], [-0.012, 10.22, 11.25], [1.982, 2.96, 11.483], [-2.016, 2.944, 11.479], [-0.023, 4.529, 11.645], [0.003, 11.681, 13.216], [-0.048, 5.94, 13.408], [-1.967, 7.586, 13.749], [1.923, 7.598, 13.756], [2.039, 5.709, 15.087], [-2.101, 5.744, 15.163], [-0.05, 1.51, 15.394], [-0.014, 7.442, 15.455], [2.049, 3.156, 15.456], [-2.116, 3.178, 15.457], [-0.03, 4.509, 15.554], [-0.035, 10.413, 15.691], [2.043, 4.607, 17.566], [-0.025, 3.014, 17.615], [-2.119, 7.506, 17.569], [2.054, 7.512, 17.579], [-2.108, 4.593, 17.578], [-0.04, 8.919, 17.675], [-0.036, 6.086, 17.688], [-0.03, 0.199, 17.695], [-0.031, 1.628, 19.779], [-0.032, 7.517, 19.788], [2.06, 6.019, 19.725], [-2.122, 6.022, 19.718], [-2.125, 3.119, 19.717], [2.061, 3.122, 19.701], [-0.031, 4.561, 19.742], [-0.032, 10.476, 19.754], [2.054, 4.566, 21.894], [-2.116, 4.572, 21.894], [-0.034, 3.086, 21.892], [-0.028, 8.992, 21.892], [-0.028, 6.045, 21.891], [-0.034, 0.151, 21.892], [2.056, 7.521, 21.894], [-2.118, 7.523, 21.892], [-0.029, 1.626, 24.008], [-0.032, 7.515, 23.999], [2.061, 6.017, 24.065], [-2.122, 6.018, 24.07], [-2.124, 3.118, 24.075], [2.063, 3.12, 24.083], [-0.03, 4.559, 24.045], [-0.031, 10.474, 24.033]]}}, {"contact_face": "(100)", "contact_strains_percent": [4.7, -1.3], "area_angstrom2": 73.9, "formula": "Al20Cu32In37P42Ti21", "electron_barrier_eV": 0.28, "hole_barrier_eV": 1.05, "interface_energy_J_per_m2": 0.74, "rough_electron_barriers_at_the_semiconductors_upper_and_lower_faces_from_the_field_in_its_middle_eV": [-0.07, 0.64], "k_mesh": [4, 2, 1], "largest_force_eV_per_angstrom": 0.069, "relaxation_settled": true, "thickest_mixed_layer_angstrom": 1.1, "contact_atoms": 73, "contact_atoms_over_3.6_angstrom_from_the_semiconductors": 47, "structure_from_the_learned_potential": {"lattice_angstrom": [[0.0, 5.904, 0.0], [-12.523, 0.0, 0.0], [1.568, 2.325, 40.81]], "species": ["Ti", "Ti", "Al", "Ti", "Ti", "Al", "Al", "Al", "Cu", "Cu", "Cu", "Cu", "Cu", "Cu", "Cu", "Cu", "Al", "Al", "Al", "Al", "Ti", "Ti", "Ti", "P", "P", "P", "P", "Ti", "In", "P", "In", "In", "P", "P", "In", "In", "P", "P", "In", "In", "P", "P", "In", "P", "In", "P", "In", "In", "P", "In", "In", "In", "P", "P", "P", "In", "In", "In", "P", "P", "P", "In", "In", "In", "P", "P", "P", "In", "In", "In", "P", "P", "P", "In", "In", "In", "P", "P", "P", "In", "In", "In", "P", "P", "P", "In", "P", "In", "P", "In", "P", "In", "P", "In", "P", "In", "P", "In", "In", "Ti", "P", "P", "P", "P", "Ti", "Ti", "Al", "Ti", "Al", "Ti", "Al", "Al", "Cu", "Cu", "Cu", "Cu", "Cu", "Cu", "Cu", "Cu", "Al", "Al", "Ti", "Al", "Ti", "Ti", "Al", "Ti", "Cu", "Cu", "Cu", "Cu", "Cu", "Cu", "Cu", "Cu", "Ti", "Al", "Ti", "Al", "Ti", "Al", "Ti", "Al", "Cu", "Cu", "Cu", "Cu", "Cu", "Cu", "Cu", "Cu"], "cartesian_positions_angstrom": [[-5.034, 5.091, -18.722], [-1.868, 2.13, -18.732], [-11.286, 2.137, -18.731], [-8.22, 2.186, -18.676], [-11.261, 5.07, -18.676], [-1.86, 5.087, -18.696], [-5.041, 2.128, -18.637], [-8.25, 5.123, -18.592], [-3.403, 3.655, -17.321], [-0.245, 3.536, -17.29], [-0.308, 0.639, -17.253], [-9.848, 0.817, -17.206], [-3.394, 0.563, -17.241], [-6.636, 3.7, -17.226], [-6.621, 0.623, -17.217], [-9.88, 3.556, -17.076], [-1.841, 2.118, -15.912], [-8.155, 2.261, -15.816], [-4.978, 5.034, -15.806], [-11.337, 5.097, -15.779], [-4.881, 2.209, -15.728], [-1.718, 4.894, -15.577], [-8.384, 5.178, -15.505], [-9.983, 0.985, -14.841], [-6.556, 0.737, -14.796], [-3.29, 0.606, -14.696], [-12.495, 4.397, -13.778], [-10.375, 3.04, -13.749], [-2.866, 3.385, -13.303], [-8.334, 4.163, -13.275], [-5.989, 3.068, -13.197], [-12.493, 0.113, -11.675], [-10.419, 1.644, -11.649], [-2.129, 1.543, -11.558], [-4.061, 5.702, -11.556], [-8.375, 0.07, -11.42], [-6.154, 1.346, -11.319], [-0.011, 4.501, -9.523], [-10.464, 2.988, -9.447], [-2.05, 2.923, -9.402], [-8.343, 4.419, -9.366], [-4.14, 4.385, -9.34], [-6.238, 2.934, -9.308], [-10.45, 1.501, -7.341], [-12.511, 5.883, -7.343], [-2.056, 1.473, -7.3], [-8.373, 5.91, -7.296], [-4.152, 5.911, -7.299], [-6.264, 1.444, -7.254], [-10.436, 2.952, -5.218], [-6.262, 2.952, -5.218], [-2.087, 2.952, -5.218], [0.0, 4.428, -5.218], [-8.349, 4.428, -5.218], [-4.174, 4.428, -5.218], [-8.349, 0.0, -3.131], [-4.174, 0.0, -3.131], [0.0, 0.0, -3.131], [-10.436, 1.476, -3.131], [-6.262, 1.476, -3.131], [-2.087, 1.476, -3.131], [-6.262, 2.952, -1.044], [-2.087, 2.952, -1.044], [-10.436, 2.952, -1.044], [-8.349, 4.428, -1.044], [-4.174, 4.428, -1.044], [0.0, 4.428, -1.044], [-4.174, 0.0, 1.044], [0.0, 0.0, 1.044], [-8.349, 0.0, 1.044], [-6.262, 1.476, 1.044], [-2.087, 1.476, 1.044], [-10.436, 1.476, 1.044], [-2.087, 2.952, 3.131], [-10.436, 2.952, 3.131], [-6.262, 2.952, 3.131], [-4.174, 4.428, 3.131], [0.0, 4.428, 3.131], [-8.349, 4.428, 3.131], [0.0, 0.0, 5.218], [-8.349, 0.0, 5.218], [-4.174, 0.0, 5.218], [-2.087, 1.476, 5.218], [-10.436, 1.476, 5.218], [-6.262, 1.476, 5.218], [-10.351, 3.018, 7.211], [-0.009, 4.314, 7.211], [-2.136, 2.928, 7.284], [-4.212, 4.388, 7.312], [-6.319, 2.927, 7.38], [-8.323, 4.531, 7.411], [-12.46, 5.815, 9.174], [-10.49, 1.507, 9.206], [-4.344, 0.056, 9.285], [-2.094, 1.348, 9.346], [-8.288, 0.232, 9.477], [-6.216, 1.694, 9.64], [-11.385, 2.682, 11.254], [-1.914, 3.011, 11.38], [-1.951, 5.895, 11.51], [-11.937, 5.629, 11.79], [-4.532, 5.824, 11.931], [-8.271, 5.884, 12.153], [-8.238, 3.15, 12.247], [-6.398, 1.604, 12.526], [-10.1, 4.487, 13.129], [-6.357, 4.494, 13.244], [-0.312, 1.466, 13.395], [-3.364, 1.513, 13.412], [-3.384, 4.348, 13.474], [-9.822, 1.526, 13.495], [-0.499, 4.426, 13.567], [-8.046, 2.969, 14.631], [-8.004, 0.084, 14.654], [-5.134, 2.846, 14.685], [-5.131, 0.168, 14.8], [-1.925, 0.088, 14.905], [-11.358, 3.02, 14.968], [-11.327, 0.014, 15.009], [-1.863, 2.899, 15.023], [-9.608, 4.464, 16.168], [-6.64, 1.541, 16.246], [-6.557, 4.463, 16.224], [-3.526, 4.469, 16.306], [-9.658, 1.52, 16.27], [-3.535, 1.52, 16.312], [-0.334, 1.498, 16.39], [-0.392, 4.483, 16.401], [-5.072, 3.002, 17.759], [-1.972, 0.055, 17.814], [-11.233, 3.008, 17.714], [-8.119, 0.012, 17.73], [-8.127, 3.031, 17.743], [-5.079, 0.041, 17.746], [-1.961, 2.975, 17.802], [-11.222, 0.024, 17.722], [-9.706, 4.468, 19.18], [-6.595, 4.478, 19.22], [-6.602, 1.526, 19.208], [-3.52, 1.517, 19.237], [-3.518, 4.472, 19.245], [-0.312, 4.462, 19.212], [-0.314, 1.51, 19.207], [-9.701, 1.521, 19.173], [-5.084, 0.06, 20.724], [-1.9, 2.995, 20.642], [-11.254, 0.053, 20.644], [-8.154, 2.983, 20.646], [-8.159, 0.066, 20.625], [-5.089, 2.995, 20.716], [-1.895, 0.027, 20.669], [-11.251, 2.957, 20.662]]}, "structure_relaxed_in_r2scan": {"lattice_angstrom": [[0.0, 5.904, 0.0], [-12.523, 0.0, 0.0], [1.57, 2.344, 40.762]], "species": ["Ti", "Ti", "Al", "Ti", "Ti", "Al", "Al", "Al", "Cu", "Cu", "Cu", "Cu", "Cu", "Cu", "Cu", "Cu", "Al", "Al", "Al", "Al", "Ti", "Ti", "Ti", "P", "P", "P", "P", "Ti", "In", "P", "In", "In", "P", "P", "In", "In", "P", "P", "In", "In", "P", "P", "In", "P", "In", "P", "In", "In", "P", "In", "In", "In", "P", "P", "P", "In", "In", "In", "P", "P", "P", "In", "In", "In", "P", "P", "P", "In", "In", "In", "P", "P", "P", "In", "In", "In", "P", "P", "P", "In", "In", "In", "P", "P", "P", "In", "P", "In", "P", "In", "P", "In", "P", "In", "P", "In", "P", "In", "In", "Ti", "P", "P", "P", "P", "Ti", "Ti", "Al", "Ti", "Al", "Ti", "Al", "Al", "Cu", "Cu", "Cu", "Cu", "Cu", "Cu", "Cu", "Cu", "Al", "Al", "Ti", "Al", "Ti", "Ti", "Al", "Ti", "Cu", "Cu", "Cu", "Cu", "Cu", "Cu", "Cu", "Cu", "Ti", "Al", "Ti", "Al", "Ti", "Al", "Ti", "Al", "Cu", "Cu", "Cu", "Cu", "Cu", "Cu", "Cu", "Cu"], "cartesian_positions_angstrom": [[-5.044, 5.058, -18.7], [-1.871, 2.122, -18.702], [-11.289, 2.114, -18.716], [-8.211, 2.179, -18.68], [-11.288, 5.046, -18.655], [-1.838, 5.061, -18.673], [-5.02, 2.115, -18.607], [-8.248, 5.096, -18.542], [-3.405, 3.658, -17.294], [-0.244, 3.493, -17.26], [-0.326, 0.639, -17.244], [-9.828, 0.783, -17.218], [-3.413, 0.534, -17.257], [-6.633, 3.655, -17.208], [-6.601, 0.646, -17.237], [-9.896, 3.533, -17.063], [-1.873, 2.075, -15.912], [-8.16, 2.229, -15.833], [-5.015, 5.03, -15.817], [-11.337, 5.104, -15.796], [-4.841, 2.183, -15.694], [-1.672, 4.909, -15.556], [-8.371, 5.168, -15.469], [-10.003, 0.984, -14.871], [-6.559, 0.726, -14.8], [-3.273, 0.575, -14.679], [-12.48, 4.392, -13.794], [-10.362, 3.04, -13.778], [-2.882, 3.428, -13.286], [-8.326, 4.155, -13.236], [-5.931, 3.162, -13.202], [-12.513, 0.128, -11.675], [-10.43, 1.658, -11.672], [-2.155, 1.532, -11.567], [-4.1, 5.688, -11.552], [-8.383, 0.109, -11.409], [-6.165, 1.375, -11.355], [-0.016, 4.501, -9.528], [-10.463, 2.999, -9.46], [-2.063, 2.922, -9.416], [-8.347, 4.433, -9.374], [-4.149, 4.393, -9.319], [-6.24, 2.934, -9.328], [-10.452, 1.505, -7.346], [-12.513, 5.883, -7.354], [-2.058, 1.477, -7.301], [-8.374, 5.913, -7.303], [-4.156, 5.921, -7.298], [-6.27, 1.452, -7.258], [-10.436, 2.952, -5.218], [-6.262, 2.952, -5.218], [-2.087, 2.952, -5.218], [0.0, 4.428, -5.218], [-8.349, 4.428, -5.218], [-4.174, 4.428, -5.218], [-8.349, 0.0, -3.131], [-4.174, 0.0, -3.131], [0.0, 0.0, -3.131], [-10.436, 1.476, -3.131], [-6.262, 1.476, -3.131], [-2.087, 1.476, -3.131], [-6.262, 2.952, -1.044], [-2.087, 2.952, -1.044], [-10.436, 2.952, -1.044], [-8.349, 4.428, -1.044], [-4.174, 4.428, -1.044], [0.0, 4.428, -1.044], [-4.174, 0.0, 1.044], [0.0, 0.0, 1.044], [-8.349, 0.0, 1.044], [-6.262, 1.476, 1.044], [-2.087, 1.476, 1.044], [-10.436, 1.476, 1.044], [-2.087, 2.952, 3.131], [-10.436, 2.952, 3.131], [-6.262, 2.952, 3.131], [-4.174, 4.428, 3.131], [0.0, 4.428, 3.131], [-8.349, 4.428, 3.131], [0.0, 0.0, 5.218], [-8.349, 0.0, 5.218], [-4.174, 0.0, 5.218], [-2.087, 1.476, 5.218], [-10.436, 1.476, 5.218], [-6.262, 1.476, 5.218], [-10.352, 3.038, 7.208], [-0.024, 4.315, 7.213], [-2.165, 2.935, 7.289], [-4.226, 4.416, 7.324], [-6.317, 2.923, 7.387], [-8.315, 4.536, 7.409], [-12.444, 5.877, 9.137], [-10.45, 1.524, 9.204], [-4.316, 0.065, 9.339], [-2.067, 1.386, 9.355], [-8.257, 0.224, 9.499], [-6.212, 1.723, 9.662], [-11.329, 2.614, 11.304], [-1.999, 3.015, 11.396], [-2.01, 5.875, 11.495], [-11.992, 5.563, 11.73], [-4.575, 5.821, 11.998], [-8.279, 5.868, 12.177], [-8.251, 3.203, 12.256], [-6.522, 1.638, 12.547], [-10.097, 4.493, 13.118], [-6.368, 4.505, 13.299], [-0.281, 1.441, 13.415], [-3.384, 1.529, 13.422], [-3.386, 4.353, 13.521], [-9.741, 1.483, 13.536], [-0.504, 4.403, 13.554], [-8.041, 2.954, 14.644], [-7.974, 0.065, 14.708], [-5.156, 2.82, 14.674], [-5.127, 0.176, 14.81], [-1.911, 0.1, 14.884], [-11.335, 3.014, 14.948], [-11.314, 0.004, 15.002], [-1.852, 2.875, 15.002], [-9.59, 4.453, 16.152], [-6.623, 1.534, 16.253], [-6.52, 4.445, 16.237], [-3.512, 4.464, 16.303], [-9.676, 1.506, 16.3], [-3.523, 1.523, 16.314], [-0.315, 1.496, 16.387], [-0.39, 4.474, 16.372], [-5.054, 2.981, 17.765], [-1.957, 0.052, 17.803], [-11.237, 3.028, 17.713], [-8.1, 0.009, 17.687], [-8.116, 3.014, 17.709], [-5.068, 0.052, 17.739], [-1.945, 2.969, 17.796], [-11.231, -0.009, 17.718], [-9.664, 4.463, 19.148], [-6.593, 4.473, 19.204], [-6.612, 1.521, 19.205], [-3.514, 1.514, 19.225], [-3.511, 4.466, 19.22], [-0.318, 4.457, 19.196], [-0.306, 1.508, 19.2], [-9.693, 1.516, 19.166], [-5.066, 0.055, 20.705], [-1.895, 2.99, 20.646], [-11.255, 0.026, 20.606], [-8.146, 2.972, 20.665], [-8.159, 0.072, 20.64], [-5.084, 2.994, 20.724], [-1.894, 0.029, 20.644], [-11.255, 2.984, 20.628]]}}, {"contact_face": "(110)", "contact_strains_percent": [-1.3, -1.3], "area_angstrom2": 73.9, "formula": "Al21Cu42In36P36Ti21", "electron_barrier_eV": -0.04, "hole_barrier_eV": 1.38, "interface_energy_J_per_m2": 0.89, "k_mesh": [4, 4, 1], "largest_force_eV_per_angstrom": 0.066, "relaxation_settled": true, "thickest_mixed_layer_angstrom": 0.0, "contact_atoms": 84, "contact_atoms_over_3.6_angstrom_from_the_semiconductors": 60, "structure_from_the_learned_potential": {"lattice_angstrom": [[4.174, 5.904, 0.0], [-8.349, 5.904, 0.0], [4.839, 0.958, 40.198]], "species": ["Ti", "Cu", "Cu", "Cu", "Al", "Al", "Al", "Ti", "Cu", "Ti", "Cu", "Cu", "Cu", "Cu", "Al", "Ti", "Al", "Cu", "Cu", "Al", "Ti", "Cu", "Ti", "Cu", "P", "P", "P", "In", "In", "In", "In", "In", "P", "P", "In", "P", "P", "P", "In", "In", "P", "In", "In", "In", "In", "P", "P", "P", "In", "In", "In", "P", "P", "P", "In", "In", "In", "P", "P", "P", "In", "In", "In", "P", "P", "P", "In", "In", "In", "P", "P", "P", "In", "In", "In", "P", "P", "P", "P", "In", "In", "In", "P", "P", "P", "In", "P", "P", "In", "In", "In", "In", "In", "P", "P", "P", "Cu", "Ti", "Cu", "Ti", "Al", "Cu", "Cu", "Al", "Ti", "Al", "Cu", "Cu", "Cu", "Cu", "Ti", "Cu", "Ti", "Al", "Al", "Cu", "Al", "Cu", "Cu", "Ti", "Ti", "Ti", "Ti", "Cu", "Cu", "Cu", "Cu", "Cu", "Cu", "Al", "Al", "Al", "Ti", "Ti", "Ti", "Cu", "Cu", "Cu", "Cu", "Cu", "Cu", "Al", "Al", "Al", "Ti", "Ti", "Ti", "Cu", "Cu", "Cu", "Cu", "Cu", "Cu", "Al", "Al", "Al"], "cartesian_positions_angstrom": [[1.782, 5.156, -15.931], [-3.069, 5.624, -15.956], [-4.458, 9.63, -15.955], [-5.852, 4.646, -15.952], [-7.886, 6.139, -15.886], [-2.374, 8.087, -15.882], [-1.051, 4.134, -15.813], [-3.728, 3.124, -15.827], [-0.367, 6.556, -15.726], [-5.09, 7.164, -15.75], [1.034, 2.675, -15.718], [-1.567, 1.691, -15.607], [3.234, 5.594, -13.952], [0.371, 4.68, -13.925], [-4.495, 5.087, -13.918], [-3.109, 9.777, -13.808], [-5.862, 9.175, -13.755], [-6.589, 6.405, -13.744], [-0.82, 8.58, -13.739], [1.079, 7.01, -13.634], [-1.96, 6.269, -13.621], [-2.459, 3.553, -13.524], [-0.173, 2.216, -13.367], [-4.407, 7.405, -12.884], [-2.405, 8.285, -12.052], [-6.488, 7.864, -11.787], [-1.845, 1.832, -11.658], [-4.122, 11.585, -11.587], [-0.446, 5.138, -11.58], [-3.392, 5.422, -11.409], [-2.122, 8.878, -9.544], [-6.229, 8.883, -9.427], [-4.167, 10.412, -9.368], [-4.15, 4.352, -9.297], [-2.071, 2.852, -9.283], [0.007, 4.363, -9.257], [-2.099, 7.434, -7.403], [-6.223, 7.393, -7.347], [-4.152, 5.922, -7.272], [-0.051, 5.932, -7.258], [2.083, 7.305, -7.247], [-8.308, 5.926, -7.256], [-2.087, 8.855, -5.218], [-6.262, 8.855, -5.218], [-2.087, 2.952, -5.218], [-4.174, 4.428, -5.218], [-4.174, 10.331, -5.218], [0.0, 4.428, -5.218], [-4.174, 5.904, -3.131], [-4.174, 11.807, -3.131], [0.0, 5.904, -3.131], [-2.087, 7.38, -3.131], [-6.262, 7.38, -3.131], [2.087, 7.38, -3.131], [-2.087, 8.855, -1.044], [-6.262, 8.855, -1.044], [-2.087, 2.952, -1.044], [-4.174, 4.428, -1.044], [-4.174, 10.331, -1.044], [0.0, 4.428, -1.044], [-4.174, 5.904, 1.044], [-8.349, 5.904, 1.044], [0.0, 5.904, 1.044], [-2.087, 7.38, 1.044], [-6.262, 7.38, 1.044], [2.087, 7.38, 1.044], [-2.087, 8.855, 3.131], [-6.262, 8.855, 3.131], [-2.087, 2.952, 3.131], [-4.174, 4.428, 3.131], [-4.174, 10.331, 3.131], [0.0, 4.428, 3.131], [-4.174, 5.904, 5.218], [-8.349, 5.904, 5.218], [0.0, 5.904, 5.218], [-2.087, 7.38, 5.218], [-6.262, 7.38, 5.218], [2.087, 7.38, 5.218], [-4.19, 4.352, 7.246], [-2.058, 2.975, 7.256], [-2.15, 8.881, 7.26], [-6.25, 8.872, 7.27], [0.028, 4.44, 7.346], [-4.198, 10.384, 7.402], [-2.1, 7.308, 9.257], [-4.176, 5.796, 9.288], [-6.256, 7.293, 9.29], [-2.1, 1.547, 9.362], [0.014, 5.922, 9.43], [4.121, 5.92, 9.549], [-5.503, 8.353, 11.408], [-2.543, 8.085, 11.577], [-2.061, 2.718, 11.584], [-3.968, 4.766, 11.659], [-0.254, 4.902, 11.786], [-4.522, 11.222, 12.051], [1.827, 4.444, 12.881], [-2.29, 5.154, 13.368], [-4.574, 6.494, 13.521], [-4.071, 9.214, 13.617], [-5.216, 4.045, 13.642], [-7.11, 5.624, 13.736], [-0.354, 3.443, 13.746], [0.369, 6.214, 13.755], [-1.05, 0.916, 13.803], [-6.606, 8.029, 13.917], [-1.753, 7.618, 13.927], [-3.059, 2.634, 13.948], [-3.682, 4.628, 15.61], [-1.083, 5.614, 15.723], [1.144, 4.198, 15.746], [-2.49, 9.491, 15.738], [-5.843, 6.057, 15.831], [-3.171, 7.068, 15.816], [-4.489, 11.027, 15.878], [0.388, 1.68, 15.951], [-1.653, 3.171, 15.886], [1.771, 6.664, 15.949], [-5.181, 8.565, 15.958], [-0.338, 8.099, 15.928], [-2.432, 5.106, 17.898], [-3.762, 9.097, 17.98], [-1.0, 1.187, 18.011], [-0.262, 3.661, 17.948], [-1.742, 7.553, 17.997], [-7.243, 5.654, 17.978], [2.433, 4.618, 17.966], [-3.084, 2.641, 18.009], [-4.504, 6.64, 17.981], [-5.183, 4.144, 17.928], [-6.566, 8.089, 18.022], [0.352, 6.098, 17.956], [-5.872, 6.1, 20.101], [1.084, 4.14, 20.106], [-0.336, 8.091, 20.085], [-3.779, 4.635, 20.067], [-5.153, 8.572, 20.127], [1.768, 6.616, 20.104], [-1.033, 5.612, 20.04], [-2.441, 9.551, 20.137], [0.395, 1.679, 20.13], [-4.504, 11.033, 20.097], [-1.696, 3.158, 20.099], [-3.096, 7.094, 20.105], [-0.981, 1.218, 22.232], [-2.394, 5.106, 22.175], [-3.821, 9.049, 22.299], [-7.299, 5.594, 22.192], [-0.281, 3.673, 22.226], [-1.664, 7.586, 22.254], [-4.473, 6.576, 22.194], [2.447, 4.671, 22.229], [-3.138, 2.633, 22.224], [0.374, 6.112, 22.177], [-5.214, 4.123, 22.229], [-6.561, 8.077, 22.286]]}, "structure_relaxed_in_r2scan": {"lattice_angstrom": [[4.174, 5.904, 0.0], [-8.349, 5.904, 0.0], [4.831, 0.954, 40.246]], "species": ["Ti", "Cu", "Cu", "Cu", "Al", "Al", "Al", "Ti", "Cu", "Ti", "Cu", "Cu", "Cu", "Cu", "Al", "Ti", "Al", "Cu", "Cu", "Al", "Ti", "Cu", "Ti", "Cu", "P", "P", "P", "In", "In", "In", "In", "In", "P", "P", "In", "P", "P", "P", "In", "In", "P", "In", "In", "In", "In", "P", "P", "P", "In", "In", "In", "P", "P", "P", "In", "In", "In", "P", "P", "P", "In", "In", "In", "P", "P", "P", "In", "In", "In", "P", "P", "P", "In", "In", "In", "P", "P", "P", "P", "In", "In", "In", "P", "P", "P", "In", "P", "P", "In", "In", "In", "In", "In", "P", "P", "P", "Cu", "Ti", "Cu", "Ti", "Al", "Cu", "Cu", "Al", "Ti", "Al", "Cu", "Cu", "Cu", "Cu", "Ti", "Cu", "Ti", "Al", "Al", "Cu", "Al", "Cu", "Cu", "Ti", "Ti", "Ti", "Ti", "Cu", "Cu", "Cu", "Cu", "Cu", "Cu", "Al", "Al", "Al", "Ti", "Ti", "Ti", "Cu", "Cu", "Cu", "Cu", "Cu", "Cu", "Al", "Al", "Al", "Ti", "Ti", "Ti", "Cu", "Cu", "Cu", "Cu", "Cu", "Cu", "Al", "Al", "Al"], "cartesian_positions_angstrom": [[1.798, 5.153, -15.907], [-3.052, 5.622, -15.961], [-4.434, 9.655, -16.0], [-5.869, 4.689, -15.948], [-7.893, 6.153, -15.899], [-2.354, 8.102, -15.912], [-1.038, 4.14, -15.814], [-3.742, 3.14, -15.847], [-0.358, 6.561, -15.737], [-5.036, 7.209, -15.724], [1.037, 2.67, -15.74], [-1.571, 1.706, -15.599], [3.238, 5.594, -13.927], [0.367, 4.698, -13.908], [-4.499, 5.094, -13.923], [-3.164, 9.753, -13.819], [-5.877, 9.154, -13.748], [-6.597, 6.403, -13.79], [-0.832, 8.601, -13.741], [1.067, 7.034, -13.641], [-1.962, 6.286, -13.622], [-2.451, 3.579, -13.583], [-0.169, 2.235, -13.388], [-4.437, 7.393, -12.818], [-2.414, 8.254, -12.066], [-6.512, 7.836, -11.764], [-1.834, 1.79, -11.664], [-4.054, 11.567, -11.588], [-0.457, 5.163, -11.574], [-3.398, 5.408, -11.41], [-2.13, 8.872, -9.569], [-6.249, 8.876, -9.434], [-4.176, 10.396, -9.36], [-4.153, 4.342, -9.294], [-2.071, 2.84, -9.308], [-0.012, 4.368, -9.254], [-2.103, 7.444, -7.387], [-6.231, 7.396, -7.327], [-4.152, 5.922, -7.286], [-0.055, 5.938, -7.272], [2.086, 7.31, -7.236], [-8.309, 5.921, -7.274], [-2.087, 8.855, -5.218], [-6.262, 8.855, -5.218], [-2.087, 2.952, -5.218], [-4.174, 4.428, -5.218], [-4.174, 10.331, -5.218], [0.0, 4.428, -5.218], [-4.174, 5.904, -3.131], [-4.174, 11.807, -3.131], [0.0, 5.904, -3.131], [-2.087, 7.38, -3.131], [-6.262, 7.38, -3.131], [2.087, 7.38, -3.131], [-2.087, 8.855, -1.044], [-6.262, 8.855, -1.044], [-2.087, 2.952, -1.044], [-4.174, 4.428, -1.044], [-4.174, 10.331, -1.044], [0.0, 4.428, -1.044], [-4.174, 5.904, 1.044], [-8.349, 5.904, 1.044], [0.0, 5.904, 1.044], [-2.087, 7.38, 1.044], [-6.262, 7.38, 1.044], [2.087, 7.38, 1.044], [-2.087, 8.855, 3.131], [-6.262, 8.855, 3.131], [-2.087, 2.952, 3.131], [-4.174, 4.428, 3.131], [-4.174, 10.331, 3.131], [0.0, 4.428, 3.131], [-4.174, 5.904, 5.218], [-8.349, 5.904, 5.218], [0.0, 5.904, 5.218], [-2.087, 7.38, 5.218], [-6.262, 7.38, 5.218], [2.087, 7.38, 5.218], [-4.186, 4.354, 7.233], [-2.057, 2.967, 7.272], [-2.153, 8.887, 7.271], [-6.249, 8.871, 7.284], [0.021, 4.44, 7.322], [-4.201, 10.392, 7.384], [-2.118, 7.314, 9.249], [-4.176, 5.784, 9.306], [-6.26, 7.282, 9.284], [-2.107, 1.531, 9.35], [-0.007, 5.918, 9.429], [4.113, 5.91, 9.568], [-5.508, 8.346, 11.4], [-2.566, 8.116, 11.565], [-1.994, 2.698, 11.577], [-3.953, 4.723, 11.658], [-0.277, 4.871, 11.752], [-4.529, 11.193, 12.062], [1.795, 4.422, 12.806], [-2.289, 5.168, 13.383], [-4.567, 6.513, 13.579], [-4.079, 9.226, 13.613], [-5.229, 4.066, 13.636], [-7.124, 5.637, 13.737], [-0.366, 3.433, 13.77], [0.353, 6.187, 13.734], [-1.108, 0.887, 13.812], [-6.614, 8.029, 13.912], [-1.762, 7.631, 13.902], [-3.054, 2.626, 13.912], [-3.689, 4.635, 15.591], [-1.082, 5.603, 15.727], [1.191, 4.236, 15.702], [-2.48, 9.49, 15.737], [-5.856, 6.066, 15.841], [-3.163, 7.069, 15.811], [-4.472, 11.033, 15.897], [0.37, 1.713, 15.936], [-1.659, 3.178, 15.881], [1.794, 6.677, 15.984], [-5.169, 8.557, 15.948], [-0.321, 8.084, 15.894], [-2.426, 5.112, 17.917], [-3.765, 9.096, 18.001], [-0.989, 1.188, 18.041], [-0.256, 3.664, 17.936], [-1.732, 7.562, 17.976], [-7.233, 5.652, 17.994], [2.431, 4.614, 17.984], [-3.08, 2.64, 17.993], [-4.503, 6.64, 17.993], [-5.174, 4.145, 17.919], [-6.564, 8.092, 18.011], [0.357, 6.095, 17.963], [-5.872, 6.101, 20.127], [1.082, 4.135, 20.133], [-0.337, 8.097, 20.083], [-3.783, 4.634, 20.083], [-5.162, 8.571, 20.123], [1.751, 6.615, 20.13], [-1.016, 5.615, 20.056], [-2.434, 9.556, 20.146], [0.412, 1.681, 20.147], [-4.502, 11.034, 20.123], [-1.692, 3.158, 20.098], [-3.09, 7.097, 20.124], [-0.985, 1.218, 22.242], [-2.389, 5.116, 22.183], [-3.82, 9.058, 22.308], [-7.29, 5.601, 22.241], [-0.282, 3.673, 22.244], [-1.658, 7.6, 22.292], [-4.477, 6.574, 22.239], [2.448, 4.676, 22.259], [-3.139, 2.639, 22.228], [0.372, 6.121, 22.221], [-5.211, 4.123, 22.256], [-6.555, 8.08, 22.319]]}}], "notes_on_the_results": {"notes": ["in cells 1 and 2 the two interfaces together are rich in the semiconductor's anions, as the search could choose among a face's endings and add atoms; a real contact with fewer to draw on could have another barrier", "at electron barriers under 0.09 eV the Fermi level is inside r²SCAN's own conduction band, whose electrons may hold the barrier up", "the search could add or remove atoms at the chemical potentials given, as if from a reservoir, and the interface energy includes what that gained; had the two crystals been their only source, with pure elements left over, the same cells would give 1.01 J/m², or less if those elements reacted in turn"]}, "run_times": ["structure search with the learned potential PET-MAD, 3 runs (112 to 156 atoms): 605 to 1,037 s each on 16 vCPUs (AMD EPYC).", "r²SCAN relaxation in our DFT code, 3 runs (112 to 156 atoms): 113 to 183 s each on 16 vCPUs (AMD EPYC).", "r²SCAN single point in our DFT code (112 atoms): 508 s on 16 vCPUs (AMD EPYC).", "r²SCAN single point in our DFT code, 2 runs (152 to 156 atoms): 128 to 275 s each on 16 vCPUs (AMD EPYC)."]}